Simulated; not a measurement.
{"material": "amorphous B₁O₀.₆N₀.₆ on 4H-SiC", "family": "amorphous insulators on GaN and silicon carbide", "design": {"channel": "4H-SiC", "host": "B", "guest": null, "share": 0.4, "nitrogen": 0.5}, "what": "one periodic stack of amorphous B₁O₀.₆N₀.₆ and 4H-SiC(0001), with two interfaces", "formula": "B62C120H24N42O42Si120", "method": "Quenched from the melt with the learned potential PET-MAD, and partly relaxed in r²SCAN with the channel's inner planes held. The barriers use this stack's line-up, HSE06 edges for the channel, and dielectric-dependent PBE0 edges for the vibrating glass. The channel is two mirrored halves, whose backs are capped with hydrogen and face each other across a gap.", "check_against_measurements": {"summary": "Barriers for holes were compared with 18 photoemission values from three groups, mostly of simple oxides on GaN. A change of insulator within one group's values was 0.63 eV off, against 1.03 eV for predicting no change, but among the metal oxides alone it was hardly better than predicting no change. Barriers for electrons failed the same check (1.6 eV off, no better than no change), and oxynitrides, the interface's own dipole and the other properties are unchecked.", "properties": {"barrier for holes": {"bar": "missed, with an error in a change of 0.63 eV, where 0.5 was allowed and predicting no change gives 1.03", "least_change_taken_as_resolved": "0.65 eV"}}, "failed": {"barrier for electrons": "an error in a change of 1.63 eV, against a bar of 0.50 and 1.60 for predicting no change"}}, "known_limit": "Against 12 measured cases on GaN and SiC, ten of this method's conduction edges were within about 0.8 eV, as often high as low. MgO's was about 3 eV too low, and that of an oxide of Al and Ti 1.5 eV too high. So a change in the barrier for electrons between insulators was no better than predicting none.", "caveats": ["By our own rule, a cell is partly crystallised if its cations' strongest Bragg peak is over half a perfect crystal's. Glassy ones have 0.15 to 0.4 of it, and some lie between.", "The hybrid's gaps of these glasses can miss those of real films by about 2 eV either way. Silica's is 9.9 eV against a measured 8.9 (Afanas'ev and Stesmans, 2000), and MgO's barriers on GaN are 2.3 eV for holes and 0.1 for electrons, against a measured 1.2 and 2.8 (Supardan and colleagues, 2019)."], "quench_ps": 13.8, "partly_crystallised": false, "strongest_bragg_peak_of_the_cations": 0.149, "barriers_ev": {"electrons": 2.665, "holes": 1.098}, "r2scan_gap_at_one_k_point_ev": 0.077, "largest_force_left_ev_angstrom": 0.097, "structure_from_learned_potential": {"lattice_angstrom": [[9.228, 5.328, 0.0], [-9.228, 5.328, 0.0], [0.0, 0.0, 45.911]], "sites_fractional": [["Si", 0.001, 0.4996, 0.5958], ["Si", 0.1577, 0.8305, 0.5965], ["Si", 0.0001, 0.0002, 0.5949], ["Si", 0.1622, 0.3278, 0.5983], ["Si", 0.3311, 0.6751, 0.5959], ["Si", 0.3375, 0.1707, 0.5991], ["Si", 0.4956, 0.5105, 0.6015], ["Si", 0.6681, 0.8355, 0.5958], ["Si", 0.4952, 0.9985, 0.5955], ["Si", 0.6709, 0.3476, 0.5975], ["Si", 0.8377, 0.6671, 0.5969], ["Si", 0.8277, 0.1609, 0.5949], ["C", 0.1642, 0.6682, 0.5823], ["C", 0.3289, 0.0004, 0.5841], ["C", 0.1698, 0.1673, 0.5836], ["C", 0.3277, 0.5017, 0.5858], ["C", 0.5013, 0.8356, 0.582], ["C", 0.4991, 0.3414, 0.5857], ["C", 0.6654, 0.666, 0.585], ["C", 0.8329, 0.9988, 0.5818], ["C", 0.6629, 0.171, 0.5846], ["C", 0.8363, 0.5022, 0.5818], ["C", 0.9966, 0.8343, 0.5822], ["C", 0.9974, 0.3288, 0.5834], ["Si", 0.1662, 0.6671, 0.5416], ["Si", 0.3321, 0.0003, 0.5424], ["Si", 0.168, 0.167, 0.5423], ["Si", 0.3324, 0.4998, 0.5431], ["Si", 0.5002, 0.8336, 0.5414], ["Si", 0.4996, 0.3356, 0.5432], ["Si", 0.6658, 0.6656, 0.5429], ["Si", 0.8332, 0.9994, 0.5412], ["Si", 0.6659, 0.1681, 0.5423], ["Si", 0.8337, 0.5003, 0.5416], ["Si", 0.9992, 0.8331, 0.5415], ["Si", 0.9998, 0.3323, 0.5421], ["C", 0.1667, 0.5, 0.5285], ["C", 0.3333, 0.8333, 0.5285], ["C", 0.1667, 1.0, 0.5285], ["C", 0.3333, 0.3333, 0.5285], ["C", 0.5, 0.6667, 0.5285], ["C", 0.5, 0.1667, 0.5285], ["C", 0.6667, 0.5, 0.5285], ["C", 0.8333, 0.8333, 0.5285], ["C", 0.6667, 1.0, 0.5285], ["C", 0.8333, 0.3333, 0.5285], ["C", 0.0, 0.6667, 0.5285], ["C", 0.0, 0.1667, 0.5285], ["Si", 0.1667, 0.5, 0.4872], ["Si", 0.3333, 0.8333, 0.4872], ["Si", 0.1667, 1.0, 0.4872], ["Si", 0.3333, 0.3333, 0.4872], ["Si", 0.5, 0.6667, 0.4872], ["Si", 0.5, 0.1667, 0.4872], ["Si", 0.6667, 0.5, 0.4872], ["Si", 0.8333, 0.8333, 0.4872], ["Si", 0.6667, 1.0, 0.4872], ["Si", 0.8333, 0.3333, 0.4872], ["Si", 0.0, 0.6667, 0.4872], ["Si", 0.0, 0.1667, 0.4872], ["C", 0.1667, 0.6667, 0.4735], ["C", 0.3333, 0.0, 0.4735], ["C", 0.1667, 0.1667, 0.4735], ["C", 0.3333, 0.5, 0.4735], ["C", 0.5, 0.8333, 0.4735], ["C", 0.5, 0.3333, 0.4735], ["C", 0.6667, 0.6667, 0.4735], ["C", 0.8333, 0.0, 0.4735], ["C", 0.6667, 0.1667, 0.4735], ["C", 0.8333, 0.5, 0.4735], ["C", 0.0, 0.8333, 0.4735], ["C", 0.0, 0.3333, 0.4735], ["Si", 0.1667, 0.6667, 0.4324], ["Si", 0.3333, 0.0, 0.4324], ["Si", 0.1667, 0.1667, 0.4324], ["Si", 0.3333, 0.5, 0.4324], ["Si", 0.5, 0.8333, 0.4324], ["Si", 0.5, 0.3333, 0.4324], ["Si", 0.6667, 0.6667, 0.4324], ["Si", 0.8333, 0.0, 0.4324], ["Si", 0.6667, 0.1667, 0.4324], ["Si", 0.8333, 0.5, 0.4324], ["Si", 0.0, 0.8333, 0.4324], ["Si", 0.0, 0.3333, 0.4324], ["C", 1.0, 0.5, 0.4188], ["C", 0.1667, 0.8333, 0.4188], ["C", 0.0, 0.0, 0.4188], ["C", 0.1667, 0.3333, 0.4188], ["C", 0.3333, 0.6667, 0.4188], ["C", 0.3333, 0.1667, 0.4188], ["C", 0.5, 0.5, 0.4188], ["C", 0.6667, 0.8333, 0.4188], ["C", 0.5, 1.0, 0.4188], ["C", 0.6667, 0.3333, 0.4188], ["C", 0.8333, 0.6667, 0.4188], ["C", 0.8333, 0.1667, 0.4188], ["Si", 1.0, 0.5, 0.3775], ["Si", 0.1667, 0.8333, 0.3775], ["Si", 0.0, 0.0, 0.3775], ["Si", 0.1667, 0.3333, 0.3775], ["Si", 0.3333, 0.6667, 0.3775], ["Si", 0.3333, 0.1667, 0.3775], ["Si", 0.5, 0.5, 0.3775], ["Si", 0.6667, 0.8333, 0.3775], ["Si", 0.5, 1.0, 0.3775], ["Si", 0.6667, 0.3333, 0.3775], ["Si", 0.8333, 0.6667, 0.3775], ["Si", 0.8333, 0.1667, 0.3775], ["C", 0.1667, 0.6667, 0.3638], ["C", 0.3333, 0.0, 0.3638], ["C", 0.1667, 0.1667, 0.3638], ["C", 0.3333, 0.5, 0.3638], ["C", 0.5, 0.8333, 0.3638], ["C", 0.5, 0.3333, 0.3638], ["C", 0.6667, 0.6667, 0.3638], ["C", 0.8333, 0.0, 0.3638], ["C", 0.6667, 0.1667, 0.3638], ["C", 0.8333, 0.5, 0.3638], ["C", 0.0, 0.8333, 0.3638], ["C", 0.0, 0.3333, 0.3638], ["H", 0.1667, 0.6667, 0.3405], ["H", 0.3333, 0.0, 0.3405], ["H", 0.1667, 0.1667, 0.3405], ["H", 0.3333, 0.5, 0.3405], ["H", 0.5, 0.8333, 0.3405], ["H", 0.5, 0.3333, 0.3405], ["H", 0.6667, 0.6667, 0.3405], ["H", 0.8333, 0.0, 0.3405], ["H", 0.6667, 0.1667, 0.3405], ["H", 0.8333, 0.5, 0.3405], ["H", 0.0, 0.8333, 0.3405], ["H", 0.0, 0.3333, 0.3405], ["Si", 0.0034, 0.5043, 0.9958], ["Si", 0.1679, 0.8319, 0.0063], ["Si", 0.9984, 0.9975, 0.0017], ["Si", 0.1765, 0.3246, 0.9935], ["Si", 0.3356, 0.6682, 0.001], ["Si", 0.333, 0.1573, 0.0017], ["Si", 0.504, 0.5094, 0.0007], ["Si", 0.67, 0.8323, 0.0014], ["Si", 0.4971, 0.9932, 0.0027], ["Si", 0.6661, 0.3333, 0.0069], ["Si", 0.8354, 0.6705, 0.0017], ["Si", 0.8258, 0.1631, 0.9967], ["C", 0.1654, 0.6608, 0.0146], ["C", 0.337, 0.9994, 0.0168], ["C", 0.168, 0.1638, 0.0127], ["C", 0.3299, 0.4955, 0.012], ["C", 0.5028, 0.83, 0.0153], ["C", 0.4989, 0.3347, 0.0126], ["C", 0.6694, 0.6672, 0.0157], ["C", 0.8329, 0.0031, 0.0138], ["C", 0.6652, 0.1655, 0.0137], ["C", 0.8351, 0.5002, 0.0123], ["C", 0.9998, 0.8331, 0.0161], ["C", 0.0027, 0.331, 0.0071], ["Si", 0.1662, 0.6642, 0.0553], ["Si", 0.3342, 0.0003, 0.0566], ["Si", 0.1663, 0.1667, 0.0545], ["Si", 0.3315, 0.4985, 0.0541], ["Si", 0.5006, 0.8322, 0.0557], ["Si", 0.4996, 0.3341, 0.0554], ["Si", 0.6669, 0.6673, 0.0558], ["Si", 0.8331, 0.001, 0.0548], ["Si", 0.6669, 0.166, 0.0556], ["Si", 0.8345, 0.5007, 0.0552], ["Si", 0.9992, 0.8337, 0.0562], ["Si", 0.0019, 0.333, 0.0526], ["C", 0.1667, 0.5, 0.0684], ["C", 0.3333, 0.8333, 0.0684], ["C", 0.1667, 1.0, 0.0684], ["C", 0.3333, 0.3333, 0.0684], ["C", 0.5, 0.6667, 0.0684], ["C", 0.5, 0.1667, 0.0684], ["C", 0.6667, 0.5, 0.0684], ["C", 0.8333, 0.8333, 0.0684], ["C", 0.6667, 1.0, 0.0684], ["C", 0.8333, 0.3333, 0.0684], ["C", 0.0, 0.6667, 0.0684], ["C", 0.0, 0.1667, 0.0684], ["Si", 0.1667, 0.5, 0.1097], ["Si", 0.3333, 0.8333, 0.1097], ["Si", 0.1667, 1.0, 0.1097], ["Si", 0.3333, 0.3333, 0.1097], ["Si", 0.5, 0.6667, 0.1097], ["Si", 0.5, 0.1667, 0.1097], ["Si", 0.6667, 0.5, 0.1097], ["Si", 0.8333, 0.8333, 0.1097], ["Si", 0.6667, 1.0, 0.1097], ["Si", 0.8333, 0.3333, 0.1097], ["Si", 0.0, 0.6667, 0.1097], ["Si", 0.0, 0.1667, 0.1097], ["C", 0.1667, 0.6667, 0.1234], ["C", 0.3333, 0.0, 0.1234], ["C", 0.1667, 0.1667, 0.1234], ["C", 0.3333, 0.5, 0.1234], ["C", 0.5, 0.8333, 0.1234], ["C", 0.5, 0.3333, 0.1234], ["C", 0.6667, 0.6667, 0.1234], ["C", 0.8333, 0.0, 0.1234], ["C", 0.6667, 0.1667, 0.1234], ["C", 0.8333, 0.5, 0.1234], ["C", 0.0, 0.8333, 0.1234], ["C", 0.0, 0.3333, 0.1234], ["Si", 0.1667, 0.6667, 0.1645], ["Si", 0.3333, 0.0, 0.1645], ["Si", 0.1667, 0.1667, 0.1645], ["Si", 0.3333, 0.5, 0.1645], ["Si", 0.5, 0.8333, 0.1645], ["Si", 0.5, 0.3333, 0.1645], ["Si", 0.6667, 0.6667, 0.1645], ["Si", 0.8333, 0.0, 0.1645], ["Si", 0.6667, 0.1667, 0.1645], ["Si", 0.8333, 0.5, 0.1645], ["Si", 0.0, 0.8333, 0.1645], ["Si", 0.0, 0.3333, 0.1645], ["C", 1.0, 0.5, 0.1781], ["C", 0.1667, 0.8333, 0.1781], ["C", 0.0, 0.0, 0.1781], ["C", 0.1667, 0.3333, 0.1781], ["C", 0.3333, 0.6667, 0.1781], ["C", 0.3333, 0.1667, 0.1781], ["C", 0.5, 0.5, 0.1781], ["C", 0.6667, 0.8333, 0.1781], ["C", 0.5, 1.0, 0.1781], ["C", 0.6667, 0.3333, 0.1781], ["C", 0.8333, 0.6667, 0.1781], ["C", 0.8333, 0.1667, 0.1781], ["Si", 1.0, 0.5, 0.2194], ["Si", 0.1667, 0.8333, 0.2194], ["Si", 0.0, 0.0, 0.2194], ["Si", 0.1667, 0.3333, 0.2194], ["Si", 0.3333, 0.6667, 0.2194], ["Si", 0.3333, 0.1667, 0.2194], ["Si", 0.5, 0.5, 0.2194], ["Si", 0.6667, 0.8333, 0.2194], ["Si", 0.5, 1.0, 0.2194], ["Si", 0.6667, 0.3333, 0.2194], ["Si", 0.8333, 0.6667, 0.2194], ["Si", 0.8333, 0.1667, 0.2194], ["C", 0.1667, 0.6667, 0.2331], ["C", 0.3333, 0.0, 0.2331], ["C", 0.1667, 0.1667, 0.2331], ["C", 0.3333, 0.5, 0.2331], ["C", 0.5, 0.8333, 0.2331], ["C", 0.5, 0.3333, 0.2331], ["C", 0.6667, 0.6667, 0.2331], ["C", 0.8333, 0.0, 0.2331], ["C", 0.6667, 0.1667, 0.2331], ["C", 0.8333, 0.5, 0.2331], ["C", 0.0, 0.8333, 0.2331], ["C", 0.0, 0.3333, 0.2331], ["H", 0.1667, 0.6667, 0.2564], ["H", 0.3333, 0.0, 0.2564], ["H", 0.1667, 0.1667, 0.2564], ["H", 0.3333, 0.5, 0.2564], ["H", 0.5, 0.8333, 0.2564], ["H", 0.5, 0.3333, 0.2564], ["H", 0.6667, 0.6667, 0.2564], ["H", 0.8333, 0.0, 0.2564], ["H", 0.6667, 0.1667, 0.2564], ["H", 0.8333, 0.5, 0.2564], ["H", 0.0, 0.8333, 0.2564], ["H", 0.0, 0.3333, 0.2564], ["O", 0.582, 0.9828, 0.8071], ["O", 0.5017, 0.6885, 0.7656], ["N", 0.8252, 0.6719, 0.7188], ["O", 0.1933, 0.8473, 0.9725], ["B", 0.4395, 0.7731, 0.692], ["O", 0.2188, 0.0628, 0.9063], ["N", 0.0816, 0.1599, 0.6773], ["N", 0.9497, 0.5777, 0.9047], ["N", 0.2468, 0.7131, 0.8092], ["N", 0.4072, 0.9019, 0.768], ["O", 0.3559, 0.1853, 0.6352], ["B", 0.2339, 0.4654, 0.7101], ["B", 0.8058, 0.2069, 0.777], ["N", 0.9484, 0.2565, 0.7632], ["B", 0.5689, 0.7135, 0.6492], ["B", 0.8167, 0.4548, 0.8926], ["O", 0.5769, 0.6593, 0.8106], ["B", 0.0495, 0.4009, 0.7542], ["O", 0.3393, 0.5235, 0.7311], ["B", 0.5505, 0.2807, 0.8307], ["N", 0.771, 0.1344, 0.9598], ["N", 0.8433, 0.0973, 0.9096], ["O", 0.2963, 0.8258, 0.9303], ["B", 0.5496, 0.3556, 0.9057], ["B", 0.6112, 0.6905, 0.8904], ["B", 0.9769, 0.9067, 0.7875], ["B", 0.3308, 0.9335, 0.69], ["B", 0.7681, 0.5202, 0.6475], ["B", 0.9543, 0.3343, 0.7053], ["B", 0.9667, 0.4684, 0.8522], ["O", 0.3376, 0.7138, 0.6312], ["N", 0.3128, 0.5206, 0.7991], ["B", 0.8751, 0.1752, 0.9363], ["B", 0.8411, 0.835, 0.9625], ["O", 0.599, 0.9495, 0.924], ["O", 0.1325, 0.8165, 0.6316], ["B", 0.5024, 0.4932, 0.9359], ["B", 0.9345, 0.1704, 0.7377], ["N", 0.6976, 0.8225, 0.9633], ["N", 0.6706, 0.1069, 0.7608], ["B", 0.0207, 0.0645, 0.7018], ["B", 0.0664, 0.1305, 0.6459], ["O", 0.3021, 0.0239, 0.6743], ["O", 0.912, 0.5866, 0.7582], ["N", 0.7856, 0.2403, 0.805], ["O", 0.1503, 0.7732, 0.768], ["O", 0.1711, 0.8624, 0.8308], ["B", 0.214, 0.5782, 0.7942], ["O", 0.7301, 0.0212, 0.6751], ["B", 0.1379, 0.1137, 0.8272], ["O", 0.9418, 0.9222, 0.7022], ["B", 0.7307, 0.9937, 0.6453], ["O", 0.5945, 0.1702, 0.7131], ["B", 0.8755, 0.6942, 0.749], ["B", 0.392, 0.8453, 0.6447], ["B", 0.1468, 0.9228, 0.8546], ["N", 0.4945, 0.5591, 0.6391], ["O", 0.0444, 0.0021, 0.8078], ["B", 0.7081, 0.9629, 0.9065], ["O", 0.8054, 0.1215, 0.6303], ["N", 0.0662, 0.6224, 0.8542], ["B", 0.3865, 0.8746, 0.7362], ["O", 0.9651, 0.9673, 0.9663], ["B", 0.1268, 0.2652, 0.9306], ["B", 0.6423, 0.6987, 0.8366], ["B", 0.4295, 0.663, 0.7401], ["N", 0.1927, 0.2561, 0.8197], ["N", 0.498, 0.6915, 0.6777], ["B", 0.7435, 0.5339, 0.7052], ["B", 0.1725, 0.3102, 0.6659], ["B", 0.6852, 0.1536, 0.7314], ["N", 0.5702, 0.6295, 0.9194], ["B", 0.2539, 0.3818, 0.8089], ["O", 0.9922, 0.3686, 0.8396], ["O", 0.4915, 0.36, 0.8802], ["N", 0.0849, 0.8325, 0.8799], ["B", 0.5513, 0.9943, 0.7788], ["B", 0.3394, 0.2561, 0.9496], ["B", 0.0482, 0.6291, 0.7661], ["B", 0.1616, 0.7278, 0.8314], ["N", 0.695, 0.8492, 0.8878], ["O", 0.6878, 0.3886, 0.6326], ["B", 0.545, 0.4584, 0.857], ["B", 0.7953, 0.9073, 0.8635], ["N", 0.0149, 0.7645, 0.6789], ["B", 0.6257, 0.0242, 0.9498], ["B", 0.6631, 0.1159, 0.8221], ["B", 0.3845, 0.157, 0.6629], ["B", 0.1285, 0.9161, 0.9054], ["N", 0.5465, 0.1526, 0.8353], ["O", 0.8452, 0.7075, 0.9664], ["O", 0.0014, 0.0044, 0.6315], ["N", 0.1128, 0.2077, 0.8998], ["B", 0.4675, 0.6211, 0.792], ["B", 0.4072, 0.5465, 0.6659], ["B", 0.9608, 0.1202, 0.891], ["B", 0.0052, 0.7516, 0.649], ["O", 0.3258, 0.9358, 0.72], ["B", 0.0377, 0.6808, 0.8801], ["O", 0.6917, 0.3884, 0.9091], ["B", 0.5714, 0.2833, 0.704], ["N", 0.0063, 0.4887, 0.6323], ["N", 0.6656, 0.848, 0.6343], ["B", 0.181, 0.1299, 0.8848], ["N", 0.9066, 0.8091, 0.7684], ["N", 0.4605, 0.3452, 0.9309], ["N", 0.557, 0.4052, 0.8296], ["N", 0.4329, 0.7802, 0.7235], ["N", 0.3828, 0.8477, 0.676], ["N", 0.1429, 0.2809, 0.6352], ["O", 0.0252, 0.1269, 0.7298], ["O", 0.3418, 0.1508, 0.9663], ["N", 0.175, 0.0719, 0.8552], ["B", 0.4626, 0.0483, 0.8554], ["B", 0.1893, 0.8379, 0.9439], ["B", 0.9752, 0.5611, 0.9338], ["O", 0.4754, 0.9773, 0.6314], ["O", 0.7637, 0.129, 0.8461], ["O", 0.0806, 0.8454, 0.931], ["B", 0.9297, 0.7862, 0.6982], ["N", 0.4951, 0.9689, 0.966], ["N", 0.86, 0.6589, 0.6338], ["N", 0.2248, 0.2944, 0.9553], ["N", 0.8995, 0.3065, 0.6763], ["N", 0.5899, 0.6096, 0.8632], ["B", 0.2756, 0.8086, 0.783], ["O", 0.014, 0.2836, 0.9406], ["B", 0.9511, 0.3921, 0.6516], ["O", 0.9247, 0.0323, 0.8669], ["N", 0.5147, 0.5507, 0.9649], ["B", 0.8068, 0.1558, 0.6852], ["N", 0.0843, 0.4164, 0.7213], ["O", 0.8299, 0.4126, 0.8656], ["B", 0.3841, 0.8297, 0.9529], ["O", 0.3979, 0.9569, 0.874], ["N", 0.27, 0.4424, 0.6805], ["O", 0.7667, 0.8315, 0.8383], ["O", 0.6426, 0.409, 0.7201], ["B", 0.5976, 0.6862, 0.9493], ["O", 0.7562, 0.5039, 0.6768], ["N", 0.1009, 0.5261, 0.7729], ["O", 0.4832, 0.2666, 0.6811], ["N", 0.9938, 0.5335, 0.9602], ["N", 0.8296, 0.1856, 0.7176], ["B", 0.8635, 0.2478, 0.8309], ["O", 0.3504, 0.6995, 0.9656]]}, "structure_after_r2scan": {"lattice_angstrom": [[9.228, 5.328, 0.0], [-9.228, 5.328, 0.0], [0.0, 0.0, 45.911]], "sites_fractional": [["Si", 0.9999, 0.4973, 0.5958], ["Si", 0.1583, 0.8297, 0.596], ["Si", 0.9998, 0.9989, 0.5947], ["Si", 0.1619, 0.3258, 0.5984], ["Si", 0.3308, 0.6738, 0.5958], ["Si", 0.3379, 0.169, 0.5988], ["Si", 0.4958, 0.5088, 0.6013], ["Si", 0.6673, 0.8342, 0.5958], ["Si", 0.4951, 0.9974, 0.5954], ["Si", 0.6703, 0.346, 0.5972], ["Si", 0.8378, 0.6658, 0.5967], ["Si", 0.8269, 0.1595, 0.595], ["C", 0.1637, 0.6664, 0.5821], ["C", 0.3294, 0.9994, 0.5837], ["C", 0.1699, 0.1659, 0.5834], ["C", 0.3275, 0.5003, 0.5856], ["C", 0.5012, 0.8345, 0.5818], ["C", 0.4988, 0.3396, 0.5852], ["C", 0.6658, 0.6653, 0.5848], ["C", 0.8328, 0.9979, 0.5816], ["C", 0.6629, 0.17, 0.5844], ["C", 0.8359, 0.501, 0.5815], ["C", 0.9968, 0.8334, 0.5819], ["C", 0.9971, 0.3272, 0.5834], ["Si", 0.1659, 0.6665, 0.5417], ["Si", 0.3321, 0.0001, 0.5423], ["Si", 0.168, 0.1667, 0.5423], ["Si", 0.3321, 0.4994, 0.5431], ["Si", 0.5002, 0.8333, 0.5415], ["Si", 0.4996, 0.3353, 0.5432], ["Si", 0.666, 0.6655, 0.5429], ["Si", 0.8332, 0.9991, 0.5413], ["Si", 0.6659, 0.1679, 0.5424], ["Si", 0.8338, 0.5001, 0.5416], ["Si", 0.9991, 0.833, 0.5415], ["Si", 0.9997, 0.3319, 0.5422], ["C", 0.1667, 0.5, 0.5285], ["C", 0.3333, 0.8333, 0.5285], ["C", 0.1667, 1.0, 0.5285], ["C", 0.3333, 0.3333, 0.5285], ["C", 0.5, 0.6667, 0.5285], ["C", 0.5, 0.1667, 0.5285], ["C", 0.6667, 0.5, 0.5285], ["C", 0.8333, 0.8333, 0.5285], ["C", 0.6667, 1.0, 0.5285], ["C", 0.8333, 0.3333, 0.5285], ["C", 0.0, 0.6667, 0.5285], ["C", 0.0, 0.1667, 0.5285], ["Si", 0.1667, 0.5, 0.4872], ["Si", 0.3333, 0.8333, 0.4872], ["Si", 0.1667, 1.0, 0.4872], ["Si", 0.3333, 0.3333, 0.4872], ["Si", 0.5, 0.6667, 0.4872], ["Si", 0.5, 0.1667, 0.4872], ["Si", 0.6667, 0.5, 0.4872], ["Si", 0.8333, 0.8333, 0.4872], ["Si", 0.6667, 1.0, 0.4872], ["Si", 0.8333, 0.3333, 0.4872], ["Si", 0.0, 0.6667, 0.4872], ["Si", 0.0, 0.1667, 0.4872], ["C", 0.1667, 0.6667, 0.4735], ["C", 0.3333, 0.0, 0.4735], ["C", 0.1667, 0.1667, 0.4735], ["C", 0.3333, 0.5, 0.4735], ["C", 0.5, 0.8333, 0.4735], ["C", 0.5, 0.3333, 0.4735], ["C", 0.6667, 0.6667, 0.4735], ["C", 0.8333, 0.0, 0.4735], ["C", 0.6667, 0.1667, 0.4735], ["C", 0.8333, 0.5, 0.4735], ["C", 0.0, 0.8333, 0.4735], ["C", 0.0, 0.3333, 0.4735], ["Si", 0.1667, 0.6667, 0.4324], ["Si", 0.3333, 0.0, 0.4324], ["Si", 0.1667, 0.1667, 0.4324], ["Si", 0.3333, 0.5, 0.4324], ["Si", 0.5, 0.8333, 0.4324], ["Si", 0.5, 0.3333, 0.4324], ["Si", 0.6667, 0.6667, 0.4324], ["Si", 0.8333, 0.0, 0.4324], ["Si", 0.6667, 0.1667, 0.4324], ["Si", 0.8333, 0.5, 0.4324], ["Si", 0.0, 0.8333, 0.4324], ["Si", 0.0, 0.3333, 0.4324], ["C", 1.0, 0.5, 0.4188], ["C", 0.1667, 0.8333, 0.4188], ["C", 0.0, 0.0, 0.4188], ["C", 0.1667, 0.3333, 0.4188], ["C", 0.3333, 0.6667, 0.4188], ["C", 0.3333, 0.1667, 0.4188], ["C", 0.5, 0.5, 0.4188], ["C", 0.6667, 0.8333, 0.4188], ["C", 0.5, 1.0, 0.4188], ["C", 0.6667, 0.3333, 0.4188], ["C", 0.8333, 0.6667, 0.4188], ["C", 0.8333, 0.1667, 0.4188], ["Si", 1.0, 0.5, 0.3775], ["Si", 0.1667, 0.8333, 0.3775], ["Si", 0.0, 0.0, 0.3775], ["Si", 0.1667, 0.3333, 0.3775], ["Si", 0.3333, 0.6667, 0.3775], ["Si", 0.3333, 0.1667, 0.3775], ["Si", 0.5, 0.5, 0.3775], ["Si", 0.6667, 0.8333, 0.3775], ["Si", 0.5, 1.0, 0.3775], ["Si", 0.6667, 0.3333, 0.3775], ["Si", 0.8333, 0.6667, 0.3775], ["Si", 0.8333, 0.1667, 0.3775], ["C", 0.1667, 0.6667, 0.3638], ["C", 0.3333, 0.0, 0.3638], ["C", 0.1667, 0.1667, 0.3638], ["C", 0.3333, 0.5, 0.3638], ["C", 0.5, 0.8333, 0.3638], ["C", 0.5, 0.3333, 0.3638], ["C", 0.6667, 0.6667, 0.3638], ["C", 0.8333, 0.0, 0.3638], ["C", 0.6667, 0.1667, 0.3638], ["C", 0.8333, 0.5, 0.3638], ["C", 0.0, 0.8333, 0.3638], ["C", 0.0, 0.3333, 0.3638], ["H", 0.1667, 0.6667, 0.3405], ["H", 0.3333, 0.0, 0.3405], ["H", 0.1667, 0.1667, 0.3405], ["H", 0.3333, 0.5, 0.3405], ["H", 0.5, 0.8333, 0.3405], ["H", 0.5, 0.3333, 0.3405], ["H", 0.6667, 0.6667, 0.3405], ["H", 0.8333, 0.0, 0.3405], ["H", 0.6667, 0.1667, 0.3405], ["H", 0.8333, 0.5, 0.3405], ["H", 0.0, 0.8333, 0.3405], ["H", 0.0, 0.3333, 0.3405], ["Si", 0.0041, 0.5062, 0.9957], ["Si", 0.1698, 0.8341, 0.0054], ["Si", 0.0002, 0.999, 0.0012], ["Si", 0.1777, 0.3264, 0.993], ["Si", 0.3369, 0.67, 0.0003], ["Si", 0.3353, 0.1603, 0.001], ["Si", 0.5051, 0.5102, 0.9997], ["Si", 0.6711, 0.8337, 0.0007], ["Si", 0.4981, 0.9947, 0.0019], ["Si", 0.6665, 0.3338, 0.0052], ["Si", 0.8368, 0.6711, 0.001], ["Si", 0.8267, 0.1646, 0.9964], ["C", 0.167, 0.6631, 0.0144], ["C", 0.3381, 0.0017, 0.0165], ["C", 0.1692, 0.165, 0.0125], ["C", 0.3314, 0.4976, 0.0117], ["C", 0.5036, 0.8314, 0.015], ["C", 0.4995, 0.3363, 0.0129], ["C", 0.6702, 0.6681, 0.0153], ["C", 0.8343, 0.0041, 0.0136], ["C", 0.666, 0.1659, 0.0137], ["C", 0.8363, 0.5016, 0.0124], ["C", 0.0017, 0.8342, 0.0156], ["C", 0.0039, 0.3326, 0.0071], ["Si", 0.1663, 0.6643, 0.055], ["Si", 0.3345, 0.0008, 0.0562], ["Si", 0.1665, 0.1667, 0.0542], ["Si", 0.3317, 0.4989, 0.0537], ["Si", 0.5007, 0.8324, 0.0553], ["Si", 0.5001, 0.3343, 0.055], ["Si", 0.6669, 0.667, 0.0554], ["Si", 0.8331, 0.0011, 0.0546], ["Si", 0.6667, 0.1662, 0.0552], ["Si", 0.834, 0.5005, 0.0548], ["Si", 0.9996, 0.8336, 0.0558], ["Si", 0.0019, 0.3331, 0.0524], ["C", 0.1667, 0.5, 0.0684], ["C", 0.3333, 0.8333, 0.0684], ["C", 0.1667, 1.0, 0.0684], ["C", 0.3333, 0.3333, 0.0684], ["C", 0.5, 0.6667, 0.0684], ["C", 0.5, 0.1667, 0.0684], ["C", 0.6667, 0.5, 0.0684], ["C", 0.8333, 0.8333, 0.0684], ["C", 0.6667, 1.0, 0.0684], ["C", 0.8333, 0.3333, 0.0684], ["C", 0.0, 0.6667, 0.0684], ["C", 0.0, 0.1667, 0.0684], ["Si", 0.1667, 0.5, 0.1097], ["Si", 0.3333, 0.8333, 0.1097], ["Si", 0.1667, 1.0, 0.1097], ["Si", 0.3333, 0.3333, 0.1097], ["Si", 0.5, 0.6667, 0.1097], ["Si", 0.5, 0.1667, 0.1097], ["Si", 0.6667, 0.5, 0.1097], ["Si", 0.8333, 0.8333, 0.1097], ["Si", 0.6667, 1.0, 0.1097], ["Si", 0.8333, 0.3333, 0.1097], ["Si", 0.0, 0.6667, 0.1097], ["Si", 0.0, 0.1667, 0.1097], ["C", 0.1667, 0.6667, 0.1234], ["C", 0.3333, 0.0, 0.1234], ["C", 0.1667, 0.1667, 0.1234], ["C", 0.3333, 0.5, 0.1234], ["C", 0.5, 0.8333, 0.1234], ["C", 0.5, 0.3333, 0.1234], ["C", 0.6667, 0.6667, 0.1234], ["C", 0.8333, 0.0, 0.1234], ["C", 0.6667, 0.1667, 0.1234], ["C", 0.8333, 0.5, 0.1234], ["C", 0.0, 0.8333, 0.1234], ["C", 0.0, 0.3333, 0.1234], ["Si", 0.1667, 0.6667, 0.1645], ["Si", 0.3333, 0.0, 0.1645], ["Si", 0.1667, 0.1667, 0.1645], ["Si", 0.3333, 0.5, 0.1645], ["Si", 0.5, 0.8333, 0.1645], ["Si", 0.5, 0.3333, 0.1645], ["Si", 0.6667, 0.6667, 0.1645], ["Si", 0.8333, 0.0, 0.1645], ["Si", 0.6667, 0.1667, 0.1645], ["Si", 0.8333, 0.5, 0.1645], ["Si", 0.0, 0.8333, 0.1645], ["Si", 0.0, 0.3333, 0.1645], ["C", 1.0, 0.5, 0.1781], ["C", 0.1667, 0.8333, 0.1781], ["C", 0.0, 0.0, 0.1781], ["C", 0.1667, 0.3333, 0.1781], ["C", 0.3333, 0.6667, 0.1781], ["C", 0.3333, 0.1667, 0.1781], ["C", 0.5, 0.5, 0.1781], ["C", 0.6667, 0.8333, 0.1781], ["C", 0.5, 1.0, 0.1781], ["C", 0.6667, 0.3333, 0.1781], ["C", 0.8333, 0.6667, 0.1781], ["C", 0.8333, 0.1667, 0.1781], ["Si", 1.0, 0.5, 0.2194], ["Si", 0.1667, 0.8333, 0.2194], ["Si", 0.0, 0.0, 0.2194], ["Si", 0.1667, 0.3333, 0.2194], ["Si", 0.3333, 0.6667, 0.2194], ["Si", 0.3333, 0.1667, 0.2194], ["Si", 0.5, 0.5, 0.2194], ["Si", 0.6667, 0.8333, 0.2194], ["Si", 0.5, 1.0, 0.2194], ["Si", 0.6667, 0.3333, 0.2194], ["Si", 0.8333, 0.6667, 0.2194], ["Si", 0.8333, 0.1667, 0.2194], ["C", 0.1667, 0.6667, 0.2331], ["C", 0.3333, 0.0, 0.2331], ["C", 0.1667, 0.1667, 0.2331], ["C", 0.3333, 0.5, 0.2331], ["C", 0.5, 0.8333, 0.2331], ["C", 0.5, 0.3333, 0.2331], ["C", 0.6667, 0.6667, 0.2331], ["C", 0.8333, 0.0, 0.2331], ["C", 0.6667, 0.1667, 0.2331], ["C", 0.8333, 0.5, 0.2331], ["C", 0.0, 0.8333, 0.2331], ["C", 0.0, 0.3333, 0.2331], ["H", 0.1667, 0.6667, 0.2564], ["H", 0.3333, 0.0, 0.2564], ["H", 0.1667, 0.1667, 0.2564], ["H", 0.3333, 0.5, 0.2564], ["H", 0.5, 0.8333, 0.2564], ["H", 0.5, 0.3333, 0.2564], ["H", 0.6667, 0.6667, 0.2564], ["H", 0.8333, 0.0, 0.2564], ["H", 0.6667, 0.1667, 0.2564], ["H", 0.8333, 0.5, 0.2564], ["H", 0.0, 0.8333, 0.2564], ["H", 0.0, 0.3333, 0.2564], ["O", 0.5769, 0.9923, 0.8078], ["O", 0.4939, 0.6871, 0.7664], ["N", 0.8375, 0.664, 0.7193], ["O", 0.2051, 0.8519, 0.9719], ["B", 0.436, 0.7687, 0.6921], ["O", 0.2035, 0.0629, 0.9084], ["N", 0.0856, 0.1535, 0.6771], ["N", 0.9565, 0.5797, 0.9042], ["N", 0.2527, 0.7135, 0.8086], ["N", 0.4103, 0.9054, 0.7675], ["O", 0.3591, 0.1838, 0.6346], ["B", 0.2392, 0.4606, 0.7105], ["B", 0.8125, 0.2035, 0.7774], ["N", 0.9546, 0.2479, 0.7638], ["B", 0.5696, 0.7122, 0.6493], ["B", 0.8202, 0.4629, 0.8919], ["O", 0.5882, 0.6817, 0.81], ["B", 0.0568, 0.393, 0.7553], ["O", 0.3491, 0.5209, 0.7303], ["B", 0.5457, 0.301, 0.8272], ["N", 0.7737, 0.1399, 0.9594], ["N", 0.8491, 0.1107, 0.9091], ["O", 0.2986, 0.8257, 0.9293], ["B", 0.554, 0.3634, 0.9041], ["B", 0.6229, 0.7032, 0.8898], ["B", 0.9828, 0.8963, 0.7888], ["B", 0.3299, 0.931, 0.6897], ["B", 0.7722, 0.518, 0.6474], ["B", 0.9618, 0.3284, 0.7063], ["B", 0.971, 0.4775, 0.8519], ["O", 0.3372, 0.7132, 0.6307], ["N", 0.3184, 0.5198, 0.8016], ["B", 0.8793, 0.1847, 0.9362], ["B", 0.8437, 0.838, 0.962], ["O", 0.6049, 0.9557, 0.9234], ["O", 0.1338, 0.8153, 0.6309], ["B", 0.5022, 0.4973, 0.9342], ["B", 0.9425, 0.1634, 0.7383], ["N", 0.7004, 0.8247, 0.9627], ["N", 0.6764, 0.1052, 0.7607], ["B", 0.0271, 0.0589, 0.7021], ["B", 0.0678, 0.1253, 0.6459], ["O", 0.3005, 0.0199, 0.6733], ["O", 0.9154, 0.5771, 0.7596], ["N", 0.7899, 0.2437, 0.8046], ["O", 0.1558, 0.7649, 0.7665], ["O", 0.2112, 0.8793, 0.8341], ["B", 0.2172, 0.5732, 0.7955], ["O", 0.7373, 0.0189, 0.6752], ["B", 0.1404, 0.1091, 0.8279], ["O", 0.947, 0.9155, 0.7023], ["B", 0.7329, 0.9916, 0.6455], ["O", 0.6052, 0.164, 0.7118], ["B", 0.8828, 0.6868, 0.75], ["B", 0.3934, 0.8443, 0.6446], ["B", 0.1685, 0.9331, 0.8564], ["N", 0.4951, 0.5583, 0.6386], ["O", 0.0533, 0.9884, 0.8095], ["B", 0.717, 0.9736, 0.9064], ["O", 0.8031, 0.1186, 0.63], ["N", 0.0771, 0.6299, 0.854], ["B", 0.3854, 0.8734, 0.7361], ["O", 0.9676, 0.9702, 0.9659], ["B", 0.1311, 0.275, 0.9303], ["B", 0.651, 0.7182, 0.8362], ["B", 0.4257, 0.6597, 0.7405], ["N", 0.1867, 0.247, 0.8181], ["N", 0.4969, 0.6888, 0.6773], ["B", 0.754, 0.5266, 0.7054], ["B", 0.1746, 0.3048, 0.6659], ["B", 0.6937, 0.1492, 0.7313], ["N", 0.5771, 0.6367, 0.9186], ["B", 0.2624, 0.3792, 0.8109], ["O", 0.9902, 0.3717, 0.8405], ["O", 0.5072, 0.3766, 0.8779], ["N", 0.097, 0.8376, 0.8807], ["B", 0.5528, 0.9989, 0.7789], ["B", 0.3429, 0.2617, 0.9486], ["B", 0.0529, 0.6204, 0.7667], ["B", 0.1818, 0.7362, 0.8325], ["N", 0.7088, 0.8618, 0.8878], ["O", 0.6877, 0.3888, 0.6319], ["B", 0.548, 0.4745, 0.8551], ["B", 0.805, 0.9254, 0.8631], ["N", 0.0202, 0.7619, 0.6782], ["B", 0.6288, 0.029, 0.9493], ["B", 0.659, 0.1275, 0.8218], ["B", 0.3874, 0.1529, 0.6623], ["B", 0.1254, 0.9167, 0.9066], ["N", 0.5482, 0.1767, 0.8329], ["O", 0.8464, 0.7097, 0.9659], ["O", 0.0001, 0.0005, 0.631], ["N", 0.1189, 0.2225, 0.8992], ["B", 0.4697, 0.626, 0.7934], ["B", 0.4084, 0.5428, 0.6661], ["B", 0.9677, 0.1383, 0.8903], ["B", 0.0077, 0.7496, 0.6486], ["O", 0.3258, 0.9357, 0.7195], ["B", 0.0489, 0.6864, 0.8802], ["O", 0.6961, 0.3967, 0.9087], ["B", 0.5793, 0.275, 0.7033], ["N", 0.0031, 0.4832, 0.6322], ["N", 0.6656, 0.8465, 0.6341], ["B", 0.1806, 0.1349, 0.8857], ["N", 0.9131, 0.8036, 0.7685], ["N", 0.4562, 0.3495, 0.9281], ["N", 0.5395, 0.4194, 0.8266], ["N", 0.4257, 0.7739, 0.7234], ["N", 0.3829, 0.8458, 0.6758], ["N", 0.1428, 0.2764, 0.6352], ["O", 0.0344, 0.1219, 0.7297], ["O", 0.3496, 0.1595, 0.9657], ["N", 0.1819, 0.077, 0.8566], ["B", 0.4889, 0.1121, 0.8593], ["B", 0.1917, 0.8362, 0.9434], ["B", 0.9792, 0.5658, 0.9335], ["O", 0.476, 0.976, 0.631], ["O", 0.7529, 0.1403, 0.8473], ["O", 0.0788, 0.8401, 0.9316], ["B", 0.9379, 0.7811, 0.6989], ["N", 0.4973, 0.9721, 0.9652], ["N", 0.8625, 0.6571, 0.6336], ["N", 0.2284, 0.3, 0.9549], ["N", 0.909, 0.3038, 0.677], ["N", 0.5998, 0.6264, 0.8621], ["B", 0.2801, 0.8083, 0.7826], ["O", 0.0182, 0.2928, 0.9408], ["B", 0.9571, 0.3922, 0.6527], ["O", 0.9313, 0.055, 0.8655], ["N", 0.5172, 0.5511, 0.9637], ["B", 0.8166, 0.1529, 0.6857], ["N", 0.0914, 0.4107, 0.7221], ["O", 0.8312, 0.4312, 0.8638], ["B", 0.3869, 0.8325, 0.9522], ["O", 0.4424, 0.0554, 0.8829], ["N", 0.2716, 0.4371, 0.6804], ["O", 0.7741, 0.852, 0.8376], ["O", 0.6491, 0.4013, 0.7192], ["B", 0.6022, 0.6886, 0.9488], ["O", 0.7683, 0.5003, 0.6766], ["N", 0.107, 0.519, 0.7737], ["O", 0.4931, 0.259, 0.6799], ["N", 0.9973, 0.5386, 0.9601], ["N", 0.8391, 0.1794, 0.7179], ["B", 0.8592, 0.2532, 0.8318], ["O", 0.3537, 0.7017, 0.9649]]}, "definitions": "The barrier for holes is the channel's valence edge less the insulator's, and that for electrons is the insulator's conduction edge less the channel's. By our own rule, the glass's valence edge passes over one filled level for every 20 anions, which in oxides usually puts it 0.2 to 0.7 eV under the highest, and with nitrogen can put it further. Its conduction edge passes over up to as many empty levels that are spread over fewer than ten atoms.", "run_times": ["r²SCAN and HSE06 on the channel's crystal (8 atoms): 8 s on 16 vCPUs (Intel Xeon).", "melt, quench and vibrations of the glass with PET-MAD, 6 runs (143 atoms): 3,389 to 4,560 s each on 4 vCPUs (AMD EPYC).", "r²SCAN relaxation of the glass in the DFT code, 6 runs (143 atoms): 222 to 706 s each on 16 vCPUs (AMD EPYC).", "levels of the glass in the DFT code, once with HSE06 and twice with dielectric-dependent PBE0, 6 runs (143 atoms): 237 to 457 s each on 16 vCPUs (AMD EPYC, Intel Xeon).", "melt and quench of the insulator on the channel with PET-MAD, 10 runs (314 atoms): 1,373 to 3,285 s each on 16 vCPUs (AMD EPYC).", "r²SCAN relaxation of the stack in the DFT code, 10 runs (410 atoms): 186 to 609 s each on 16 vCPUs (Intel Xeon)."]}